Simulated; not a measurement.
{"formula": "LiInGa2F8", "space_group": "P-3", "property": "refractive index and optical absorption", "method": {"name": "r²SCAN by independent particles, moved to HSE06's gap, without excitons, local fields, phonons or spin–orbit coupling", "program": "dft", "known_error": "In our tests on 54 crystals with direct gaps over 1.2 eV, it missed the refractive index measured below the gap by 3% on average, while Abbe numbers were about a quarter too high, and absorption near the edge was often only half the measured."}, "notes": ["The onsets rest on HSE06's gap, which is too narrow in such halides, and leave out excitons, which lower a real edge and so take back part of that error. In our tests on five, that gap lay from 1.5 eV under the measured edge of absorption to 0.3 above it.", "The remaining notes are on the crystal's structure and ground state.", "The gap of a halide in r²SCAN is typically 25 to 35% too narrow, by our tests."], "structure": {"cell": {"a": 5.188, "c": 7.573}, "sites": [["Li", "1a", 0, 0, 0], ["In", "1b", 0, 0, 0.5], ["Ga", "2d", "1/3", "2/3", 0.2125], ["F", "2d", "1/3", "2/3", 0.4494], ["F", "6g", 0.0207, 0.3201, 0.1527]], "relaxed_in": "r²SCAN", "starting_structure": "a calculated one from the Alexandria database"}, "values": {"refractive_index_at_long_wavelengths": 1.56, "electronic_permittivity": 2.44, "refractive_index_at_589_nm": 1.59, "refractive_index_at_589_nm_by_polarisation": {"across c": 1.59, "along c": 1.58}, "birefringence_at_long_wavelengths": 0.008, "birefringence_at_589_nm": 0.009, "abbe_number": 29, "onset_of_direct_absorption_at_1_per_μm_eV": 5.33, "onset_above_band_gap_eV": 0.56, "onset_of_direct_absorption_at_10_per_μm_eV": 5.36, "direct_absorption_at_589_nm_per_μm": 0, "efficiency_of_an_ideal_solar_cell_0.5_μm_thick_by_direct_absorption_percent": 0.0}, "ground_state": {"method": "r²SCAN", "program": "dft", "energy_above_hull_meV_per_atom": 122, "magnetic_order": "none"}, "notes_on_the_results": {"notes": ["Every transition is moved up by 0.76 eV, which makes the least direct gap 5.33 eV, as in HSE06. The band gap in HSE06 is 4.77 eV, and without phonons nothing is absorbed between the two.", "The transition across r²SCAN's least direct gap, at M, is allowed: its Kane energy 2|p|²/m is 2.49 eV, as a mean over polarisations (3.7 across c and 0.13 along c).", "The polarisations' onsets lie close together: their spread, from where one reaches 1 per μm to where all do, is 0.03 eV.", "Up to 12 eV, the mean ε₂, smoothed by 0.1 eV, has peaks of 4.2 at 5.6 eV, 2.1 at 6.5 eV, 2.2 at 8.2 eV and 1.3 at 10.6 eV."]}, "run_times": {"this_property": ["HSE06 single point with band energies (12 atoms, 36 k-points, bands at 3 k-points): 11 s on 16 vCPUs (AMD EPYC).", "r²SCAN single point with independent-particle optics (12 atoms, 150 k-points, 75-point k-mesh for the optics, 87 bands, k·p interpolation between the k-points): 45 s on 4 vCPUs (Intel Xeon).", "r²SCAN single point with independent-particle optics (12 atoms, 150 k-points, 1 k-point for the optics, 24 empty bands): 25 s on 4 vCPUs (Intel Xeon).", "Together these used 7.6 vCPU-minutes."]}}